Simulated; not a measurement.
{"formula": "NaPu5Cl12", "space_group": "C2/m", "property": "Bader charges", "method": {"name": "r²SCAN+rVV10, with Bader's analysis of the density", "program": "our DFT code", "known_error": "In our tests on over 100 crystals, our DFT code's and VASP's mean charges of an element differed by 0.01 e in the median, and by about 0.3 e at most, in perchlorates, where our DFT code's match a calculation with all the electrons."}, "notes": ["A Bader charge is not an oxidation state: in a salt it's usually smaller, and in an alloy it also counts how the atoms share the space.", "Our own script averages the atoms' charges, and gives any maximum of the density on a bond between two like atoms of a non-metal or metalloid to those atoms.", "Electrons between the atoms, as in an electride, count as an atom's unless the density has a maximum there.", "The values leave out spin–orbit coupling.", "The remaining notes are on the crystal's structure and ground state.", "A partly filled 5f shell has several states in r²SCAN, and a calculation can end in one that is up to 0.1 eV per atom above the lowest, with another gap and another ranking of the magnetic orders. In our tests, r²SCAN's volumes for metals with moments on plutonium ran from 6% too small to 10% too large. In our tests, r²SCAN put plutonium's dihalides, Pu₂Cl₅ and Pu₂Br₅ 50 to 150 meV per atom below mixtures of the metal and the trihalide. That is doubtful, since a study of the phase diagram of Pu and PuCl₃ found no lower chloride (Los Alamos report LADC-5728).", "The ground state's moments on plutonium are the spins alone, without the orbital moments that spin–orbit coupling brings. The real moments on plutonium, and their order, may be quite different, and in many such metals they vanish.", "DFT can miss strong correlation in the 5f bands of plutonium, so the real states at the Fermi level may be quite different.", "Without a U, r²SCAN+rVV10 can turn an insulating oxide or halide with moments into a metal.", "r²SCAN+rVV10 can give a metal moments that are too large, or that the real one lacks, and can choose the wrong order."], "caution": "The crystal's structure or ground state is in some doubt; see the notes after the results.", "structure": {"cell": {"a": 8.082, "b": 13.917, "c": 8.774, "beta": 108.01}, "sites": [["Na", "2a", 0, 0, 0], ["Pu", "2d", 0, 0.5, 0.5], ["Pu", "4g", 0, 0.3331, 0], ["Pu", "4h", 0, 0.1672, 0.5], ["Cl", "4i", 0.2085, 0, 0.6249], ["Cl", "4i", 0.3796, 0, 0.1354], ["Cl", "8j", 0.2089, 0.3335, 0.6256], ["Cl", "8j", 0.1216, 0.1667, 0.8647]], "relaxed_in": "r²SCAN+rVV10", "starting_structure": "a calculated one from the Alexandria database"}, "values": {"mean_charges_e": {"Na": 0.9, "Pu": 1.7, "Cl": -0.78}, "mean_basin_volumes_Å3": {"Na": 10.6, "Pu": 23.2, "Cl": 28.5}}, "ground_state": {"method": "r²SCAN+rVV10", "program": "our DFT code", "energy_above_hull_meV_per_atom": 75, "magnetic_order": "ferromagnetic"}, "notes_on_the_results": {"notes": ["The remaining notes are on the crystal's structure and ground state.", "The crystal's relaxation moved far from the starting structure.", "The crystal's strongest bonds, judged by their lengths, formed layers before its relaxation, and now form a three-dimensional network."]}, "run_times": {"this_property": ["Our DFT code, r²SCAN+rVV10 single point with Bader charges (18 atoms, 192 k-points, spin-polarised): 1.7 min on 16 vCPUs (AMD EPYC)."]}}